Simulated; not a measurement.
{"formula": "RuAl", "space_group": "Pm-3m", "property": "dilute substitutional solute", "of": {"solute": "Ca"}, "method": {"name": "r²SCAN supercell, relaxed in a fixed cell and corrected for its strain", "program": "dft", "known_error": "In pure non-magnetic metals, plain r²SCAN missed 22 measured heats of solution by 0.13 eV on average and up to 0.5, 32 changes of volume by 0.6 Å³ and up to 3.8, with transition metals' the worst, and 18 bindings with a vacancy by 0.07 eV and up to 0.2, and all three heats at saturation were 0.3 to 0.7 eV too high; no compound was checked."}, "notes": ["One atom of Ca took the place of one of Al or Ru in a supercell of 64 atoms that repeats every 10.3 Å, and the atoms were relaxed in the fixed cell. Each of two unlike sites was calculated.", "No site between the atoms was calculated. Each relaxation kept its starting symmetry, so a lower form with less would have been missed. Zero-point motion and the entropy of vibrations are left out.", "In a compound the vacancy that binds most strongly may be a rare one, and the commonest may bind much less, or be repelled."], "caution": "Some of these results are doubtful; see the notes after them.", "structure": {"cell": {"a": 2.982}, "sites": [["Ru", "1a", 0, 0, 0], ["Al", "1b", 0.5, 0.5, 0.5]], "relaxed_in": "r²SCAN", "starting_structure": "a measured one from the Crystallography Open Database"}, "values": {"replaces": "Al", "heat_of_solution_from_its_element_eV": 2.33, "chemical_potential_of_the_replaced_atom_for_that_heat_from_its_element_eV": -1.42, "heat_of_solution_at_saturation_eV": 2.33, "change_of_volume_Å3_per_solute_atom": 10.1, "strongest_binding_with_a_neighbouring_vacancy_eV": 0.63, "that_vacancy_is_of": "Ru"}, "ground_state": {"method": "r²SCAN", "program": "dft", "energy_above_hull_meV_per_atom": 0, "magnetic_order": "none"}, "notes_on_the_results": {"notes": ["Its heat of solution on Al is 2.33 eV, counted from fcc Ca (space group Fm-3m). That is for the growth of the host that favours the solute most, with a chemical potential, counted from the element at 0 K, of −1.42 eV for Al, in equilibrium with elemental Ru. It would be 2.43 eV on Ru, in the growth that favours each. None of the compounds of Ca that were calculated would form first in that growth, so the heat at saturation is the same. The higher that is, the less dissolves.", "Relaxing moves the nearest atoms: 8 Ru by 0.10 Å outwards on average; 6 Al by 0.01 Å outwards on average. By the cell's stress and the host's bulk modulus, each atom of Ca would swell the crystal by 10.1 Å³, or 76% of a mean atom's volume. For the fixed cell's strain, 0.05 eV has been taken off its energy there. For so large a misfit, larger cells changed the heats by up to 0.2 eV in our tests. No moment was put on the solute.", "Its binding energy with a vacancy of Ru at 2.58 Å is 0.63 eV, so they attract. There the Ca moves 0.33 Å towards the empty site. With other neighbours it is 0.08 eV for Al at 2.98 Å. Each is counted from the solute and the vacancy in cells of their own, with every cell corrected for its strain."]}, "run_times": {"this_property": ["Choice of a supercell: 3 s on 16 vCPUs (AMD EPYC).", "r²SCAN single point, 3 runs (2 atoms, 6,912 k-points): 5 to 6 s each on 4 vCPUs (AMD EPYC), summing to 16 s.", "r²SCAN single point, 12 runs: from 19 s (64 atoms, 3×3×3 k-mesh, spin-polarised) to 8.9 min (63 atoms, 6×6×6 k-mesh, spin-polarised) on 16 vCPUs (AMD EPYC), summing to 16 min.", "r²SCAN relaxation in a fixed cell, 14 runs (3×3×3 k-mesh): from 14 s (63 atoms, 4 steps) to 98 s (63 atoms, spin-polarised, 6 steps) on 16 vCPUs, summing to 6.7 min.", "Together these used 6.2 vCPU-hours.", "Its runs, timed or not, include those on the perfect crystal, but not any shared ones behind its elements' energies and its competing phases."]}}